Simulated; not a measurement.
{"material": "GaN with Zn on 25% of the cation sites and Sn on 25% of the cation sites, stress-free", "series": ["GaN with 12 Zn on cation sites and 12 X on cation sites, in a cell of 48 formula units, stress-free: the element X changes", "GaN with 12 X on cation sites and 12 Sn on cation sites, in a cell of 48 formula units, stress-free: the element X changes", "GaN with n Zn on cation sites and n Sn on cation sites, in a cell of 48 formula units, stress-free: the number n changes"], "method": "Plane-wave PAW DFT in our DFT code, with static nuclei, in a neutral periodic cell of 48 formula units, Ga24Zn12Sn12N48. Structures were searched with the learned potential PET-MAD, which also proposed the steps, and relaxed on r²SCAN+rVV10's forces at the k-point (¼, ¼, ¼). Values in r²SCAN, PBEsol and LDA are each relaxed again in that functional, on its own lattice, and HSE06's are single points on the r²SCAN+rVV10 structures. Energies, gaps and charges are taken on four k-points that include Γ, after a search for lower electronic states, which also tries spin in the main method, and in the others if the gap is narrow. A gap is between the last filled and the first empty level there, a defect's included. The smooth cutoff is centred at 570 eV, or 510 eV in HSE06. The cell's size and c/a are free, and it keeps its hexagonal shape. The cations are in one fixed quasi-random arrangement. Coordinations are Hoppe's effective ones, with their weighted bond lengths. The dopants' and vacancies' sites aren't searched again in the reversed state, so it can differ in energy. Uniform reversal is a climbing elastic band on which the columns of atoms along c are held in step. The atoms are otherwise free. A barrier is its top over the starting state. That top wasn't tested for a second unstable direction, so a lower way may lie beside it. The polarisation is half the charge that a reversal moves along c, by Berry phases. Those phases, and the images' and the reversed state's energies, are at (¼, ¼, ¼). The steepest slope is the field along c at which the band's own path would run downhill throughout. Nothing is relaxed in a field, so it only estimates the intrinsic coercive field. Real films switch by nuclei and moving walls, at lower fields. The free path holds no atoms, and its barrier depends on the cell's size. It was searched with PET-MAD, on which its way between the saddles rests. The other methods have only the saddle that is highest in the main one.", "known_errors": ["The checks against measurements give mean differences, for r²SCAN+rVV10 unless another method is named. Our marks were set beforehand. A value's is in brackets, and changes between compositions or stresses have to be within 50% of their size, with 80% going the right way.", "The polarisation, against the remanent one of AlScN, AlBN, AlYN, AlGdN, GaScN and ZnMgO films: 7% off on 15 values (mark 10%); the changes are 37% off; 6 of 6 go the right way. This met our marks.", "The steepest slope of a uniform reversal's energy against its polarisation, in stress-free cells, against alloy films' coercive fields: 4.0 times as large on 9 values (mark 50%). This missed our marks. In clamped AlScN it's 6 times. Films switch by nuclei and moving walls.", "That slope's relative changes, against those of coercive fields: the changes are 39% off; 12 of 14 go the right way. This met our marks.", "Barriers have no measured values. Other dopants weren't checked, nor the effects of vacancies.", "VASP's r²SCAN+rVV10 differs by 1% on 6 barriers (of 228 meV per formula unit on average).", "In undoped crystals, on 24 barriers (of 409 meV per formula unit on average), the differences from the RPA are 3% for r²SCAN+rVV10, 4% for r²SCAN, 8% for PBEsol, 4% for LDA and 2% for HSE06.", "The free path is searched twice, the second time harder, and the lower sound one is kept. ", "Our DFT code warns that the Berry phases' mesh is coarse, but 2×2×4 k-points changed 7 polarisations by 0.2% at most.", "Another quasi-random arrangement of the dopants changed 12 uniform barriers by 4% on average, and 19 meV per formula unit at most."], "starting_state": {"r²SCAN+rVV10": {"a_A": 3.275, "c_A": 5.318, "c_over_a": 1.624, "mean_u": 0.377, "least_and_most_buckling_of_a_column_A": [0.56, 0.73], "volume_per_cation_site_A3": 24.7, "by_element": {"Ga": {"coordination": 3.9, "bond_A": 1.954, "bader_charge_e": 1.66}, "Zn": {"coordination": 3.9, "bond_A": 2.029, "bader_charge_e": 1.12}, "Sn": {"coordination": 3.9, "bond_A": 2.057, "bader_charge_e": 2.02}, "N": {"coordination": 3.9, "bond_A": 1.997, "bader_charge_e": -1.61}}}, "gap_eV": {"r²SCAN+rVV10": 0.35, "HSE06": 1.19}}, "uniform_reversal": {"by the layered hexagonal structure": {"motion": "Each buckled layer flattens, and buckles the other way.", "barrier_meV_per_formula_unit": {"r²SCAN+rVV10": 348.5, "r²SCAN": 354.3, "PBEsol": 334.7, "LDA": 349.0, "HSE06": 354.4}, "polarisation_uC_per_cm2": {"r²SCAN+rVV10": 125.8, "r²SCAN": 125.1}, "no_polarisation": {"PBEsol": "The gap falls under 0.15 eV on this route.", "LDA": "The gap falls under 0.15 eV on this route."}, "steepest_slope_as_a_field_there_and_back_MV_per_cm": {"r²SCAN+rVV10": [29.4, 29.1], "r²SCAN": [29.1, 29.1]}, "reversed_state's_energy_meV_per_formula_unit": {"r²SCAN+rVV10": 0.8, "r²SCAN": 1.1, "PBEsol": 1.4, "LDA": 1.1}, "r²SCAN+rVV10": {"anions'_mean_travel_against_the_cations_A": 1.308, "effective_charge_of_an_anion_over_that_travel_e": -2.97, "images": {"charge_switched_uC_per_cm2": [0.0, 7.2, 18.6, 36.9, 62.4, 92.5, 124.7, 157.8, 188.5, 214.2, 232.5, 244.1, 251.6], "energy_meV_per_formula_unit": [0.0, 19.2, 70.7, 148.1, 242.3, 320.4, 349.9, 319.6, 241.0, 148.0, 71.0, 19.7, 0.8], "largest_force_left_eV_per_A": 0.08}}, "top": {"r²SCAN+rVV10": {"a_A": 3.412, "c_A": 4.801, "c_over_a": 1.407, "mean_u": 0.4994, "least_and_most_buckling_of_a_column_A": [0.0, 0.01], "volume_per_cation_site_A3": 24.2, "by_element": {"Ga": {"coordination": 3.5, "bond_A": 1.953, "bader_charge_e": 1.68}, "Zn": {"coordination": 3.3, "bond_A": 2.006, "bader_charge_e": 1.14}, "Sn": {"coordination": 4.3, "bond_A": 2.091, "bader_charge_e": 2.11}, "N": {"coordination": 3.6, "bond_A": 2.0, "bader_charge_e": -1.65}}}, "gap_eV": {"r²SCAN+rVV10": 0.25, "HSE06": 1.07}}}}, "lowest_free_path_found": {"search": "PET-MAD relaxed 10 paths, towards 1 reversed state. The one that was kept, by its r²SCAN+rVV10 top, began as the route by the layered hexagonal structure, taken as a moving front. It has 16 high summits in PET-MAD, of which r²SCAN+rVV10 refined 1.", "barrier_meV_per_formula_unit": {"r²SCAN+rVV10": 105.2, "r²SCAN": 98.7, "PBEsol": 98.6, "LDA": 105.9, "HSE06": 94.7}, "r²SCAN+rVV10": {"barrier_eV_per_cell": 5.05, "barrier_over_the_lowest_uniform_one": 0.3, "columns_at_the_top": {"under a fifth of the way": 10, "on their way": 1, "over four fifths of the way": 13}}, "top": {"r²SCAN+rVV10": {"a_A": 3.288, "c_A": 5.408, "c_over_a": 1.645, "mean_u": 0.5158, "least_and_most_buckling_of_a_column_A": [-0.76, 0.78], "volume_per_cation_site_A3": 25.31, "by_element": {"Ga": {"coordination": 3.8, "bond_A": 1.947, "bader_charge_e": 1.65}, "Zn": {"coordination": 3.9, "bond_A": 2.028, "bader_charge_e": 1.12}, "Sn": {"coordination": 3.9, "bond_A": 2.055, "bader_charge_e": 2.03}, "N": {"coordination": 3.8, "bond_A": 1.993, "bader_charge_e": -1.61}}}, "gap_eV": {"r²SCAN+rVV10": 0.4, "HSE06": 1.24}}}, "changes": {"from": "GaN, stress-free", "the barrier to uniform reversal by the layered hexagonal structure, in meV per formula unit": {"r²SCAN+rVV10": -141.7, "r²SCAN": -141.1, "PBEsol": -133.4, "LDA": -138.0, "HSE06": -135.3, "methods_agree_on_the_sign": "yes"}, "the barrier on the lowest free path found, in meV per formula unit": {"r²SCAN+rVV10": -21.0, "r²SCAN": -21.3, "PBEsol": -19.9, "LDA": -20.7, "HSE06": -21.7, "methods_agree_on_the_sign": "yes"}, "the polarisation that reverses by the layered hexagonal structure, in μC/cm²": {"r²SCAN+rVV10": -8.4, "r²SCAN": -8.4, "methods_agree_on_the_sign": "yes among these, but there is no value in PBEsol and LDA"}}, "r²SCAN+rVV10_structure_at_the_top_by_the_layered_hexagonal_structure": {"cell_A": [[10.235, 0.0, 0.0], [0.0, 11.819, 0.0], [0.0, 0.0, 9.602]], "fractional_positions": {"Ga": "0.9991 0.0071 0.9842; 0.1635 0.2454 0.9770; 0.9968 0.0040 0.4543; 0.1634 0.2466 0.4605; 0.0050 0.1682 0.7142; 0.1670 0.4067 0.7199; 0.9977 0.6682 0.2182; 0.9996 0.4970 0.4711; 0.9944 0.6595 0.7188; 0.3301 0.1649 0.2268; 0.4995 0.4131 0.2147; 0.4989 0.2471 0.4790; 0.4955 0.9270 0.2168; 0.5004 0.9356 0.7222; 0.8380 0.2441 0.9656; 0.6711 0.9996 0.4748; 0.8367 0.2450 0.4747; 0.6697 0.1705 0.7201; 0.8341 0.4121 0.7158; 0.6643 0.4948 0.9522; 0.8347 0.9168 0.2139; 0.6674 0.4938 0.4875; 0.8346 0.7514 0.4723; 0.6760 0.6608 0.7224", "Zn": "0.0066 0.1630 0.2231; 0.1701 0.4088 0.2143; 0.1703 0.9286 0.2202; 0.1701 0.9343 0.7187; 0.3304 0.0061 0.9583; 0.3323 0.0103 0.4804; 0.3283 0.1662 0.7127; 0.4987 0.4148 0.7254; 0.3326 0.4940 0.9628; 0.3263 0.6550 0.7231; 0.6718 0.9991 0.9670; 0.8327 0.7549 0.9678", "Sn": "0.0028 0.4947 0.9660; 0.1594 0.7631 0.9549; 0.1578 0.7610 0.4831; 0.4943 0.2494 0.9600; 0.5013 0.7544 0.9493; 0.3274 0.6648 0.2151; 0.3328 0.4882 0.4745; 0.5039 0.7559 0.4894; 0.6659 0.1620 0.2211; 0.8327 0.4144 0.2249; 0.6695 0.6670 0.2167; 0.8392 0.9207 0.7259", "N": "0.9889 0.9985 0.2156; 0.1674 0.2469 0.2284; 0.9973 0.1652 0.4836; 0.1516 0.4128 0.4817; 0.0036 0.0088 0.7219; 0.1639 0.2492 0.7084; 0.9989 0.1699 0.9532; 0.1717 0.4078 0.9513; 0.0019 0.5061 0.2040; 0.1553 0.7496 0.2207; 0.9936 0.6582 0.4735; 0.1593 0.9276 0.4611; 0.9947 0.4952 0.7326; 0.1583 0.7435 0.7174; 0.9942 0.6672 0.9627; 0.1611 0.9287 0.9771; 0.3422 0.0035 0.2250; 0.4965 0.2519 0.2042; 0.3360 0.1800 0.4507; 0.5135 0.4084 0.4556; 0.3387 0.0021 0.7129; 0.5086 0.2474 0.7336; 0.3231 0.1697 0.9886; 0.5030 0.4241 0.9833; 0.3378 0.4935 0.2423; 0.4997 0.7605 0.2184; 0.3317 0.6704 0.4525; 0.5071 0.9226 0.4875; 0.3298 0.4922 0.6950; 0.5097 0.7420 0.7205; 0.3290 0.6658 0.9850; 0.5038 0.9226 0.9505; 0.6679 0.9876 0.2393; 0.8389 0.2460 0.2287; 0.6658 0.1680 0.4563; 0.8349 0.4166 0.4619; 0.6679 0.0109 0.7015; 0.8314 0.2521 0.7111; 0.6752 0.1667 0.9841; 0.8248 0.4095 0.9784; 0.6604 0.4972 0.2216; 0.8401 0.7542 0.2404; 0.6702 0.6590 0.4579; 0.8362 0.9156 0.4830; 0.6751 0.4999 0.7184; 0.8326 0.7427 0.6990; 0.6700 0.6590 0.9798; 0.8391 0.9184 0.9569"}}, "run_times": ["one route's r²SCAN+rVV10 relaxations and elastic bands in our DFT code, with starts and steps from PET-MAD (96 atoms): 839 s on 8 vCPUs (AMD EPYC 9755).", "a search for paths with PET-MAD, and its r²SCAN+rVV10 saddles in our DFT code, 2 runs (96 atoms): 1,924 to 5,719 s each on 16 vCPUs (Intel Xeon 6975P-C).", "r²SCAN+rVV10 single points in our DFT code, with a search for lower electronic states and Bader charges (96 atoms): 1,011 s on 8 vCPUs (AMD EPYC 9755).", "the phases, bands and saddle relaxed again in r²SCAN, in our DFT code, with steps from PET-MAD (96 atoms): 984 s on 8 vCPUs (AMD EPYC 9755).", "r²SCAN single points in our DFT code, with a search for lower electronic states (96 atoms): 1,064 s on 8 vCPUs (AMD EPYC 9755).", "the phases, bands and saddle relaxed again in PBEsol, in our DFT code, with steps from PET-MAD (96 atoms): 679 s on 8 vCPUs (AMD EPYC 9755).", "PBEsol single points in our DFT code, with a search for lower electronic states (96 atoms): 945 s on 8 vCPUs (AMD EPYC 9755).", "the phases, bands and saddle relaxed again in LDA, in our DFT code, with steps from PET-MAD (96 atoms): 537 s on 8 vCPUs (AMD EPYC 9755).", "LDA single points in our DFT code, with a search for lower electronic states (96 atoms): 755 s on 8 vCPUs (AMD EPYC 9755).", "HSE06 single points in our DFT code, with a search for lower electronic states (96 atoms): 155 s on one H100.", "r²SCAN+rVV10 single points in our DFT code, with a search for lower electronic states and Berry phases (96 atoms): 227 s on 8 vCPUs (AMD EPYC 9755).", "r²SCAN single points in our DFT code, with a search for lower electronic states and Berry phases (96 atoms): 252 s on 8 vCPUs (AMD EPYC 9755).", "PBEsol single points in our DFT code, with a search for lower electronic states and Berry phases (96 atoms): 181 s on 8 vCPUs (AMD EPYC 9755).", "LDA single points in our DFT code, with a search for lower electronic states and Berry phases (96 atoms): 148 s on 8 vCPUs (AMD EPYC 9755)."]}